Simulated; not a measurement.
{"formula": "SrLa3Rh8", "space_group": "R3m", "property": "electric field gradients and quadrupole couplings", "method": {"name": "r²SCAN", "program": "dft", "known_error": "In our tests on 74 crystals, 83 quadrupole couplings of various elements lay typically 10% from the measured ones, and within 25% four times in five, though small ones can be far off."}, "notes": ["The gradients are for atoms at rest. Vzz is the tensor's principal value of largest size. A coupling is the size of eQVzz/h, for the isotope's tabulated quadrupole moment Q (Stone, IAEA, INDC(NDS)-0833, 2021). A site's number counts its element's sites in the structure's order."], "caution": "Some of these results are doubtful; see the notes after them.", "values": {"sites": {"Sr": {"Vzz_1e21_V_per_m2": -0.22, "asymmetry": 0.0, "isotope": "87Sr", "quadrupole_coupling_size_MHz": 1.62, "highest_NQR_line_MHz": 0.27}, "La1": {"Vzz_1e21_V_per_m2": -0.75, "asymmetry": 0.0, "Vzz_axis": "along c (towards a neighbouring Sr)", "isotope": "139La", "quadrupole_coupling_size_MHz": 3.74, "highest_NQR_line_MHz": 0.801}, "La2": {"Vzz_1e21_V_per_m2": 0.7, "asymmetry": 0.0, "Vzz_axis": "along c (towards a neighbouring La)", "isotope": "139La", "quadrupole_coupling_size_MHz": 3.49, "highest_NQR_line_MHz": 0.748}, "La3": {"Vzz_1e21_V_per_m2": 1.05, "asymmetry": 0.0, "Vzz_axis": "along c (towards a neighbouring La)", "isotope": "139La", "quadrupole_coupling_size_MHz": 5.24, "highest_NQR_line_MHz": 1.12}, "Rh1": {"Vzz_1e21_V_per_m2": -6.57, "asymmetry": 0.0}, "Rh2": {"Vzz_1e21_V_per_m2": -7.28, "asymmetry": 0.0}, "Rh3": {"Vzz_1e21_V_per_m2": -6.87, "asymmetry": 0.19}, "Rh4": {"Vzz_1e21_V_per_m2": -7.17, "asymmetry": 0.16}}}, "structure": {"cell": {"a": 5.417, "c": 26.538}, "sites": [["Sr", "3a", 0, 0, 0], ["La", "3a", 0, 0, 0.1239], ["La", "3a", 0, 0, 0.5011], ["La", "3a", 0, 0, 0.627], ["Rh", "3a", 0, 0, 0.3129], ["Rh", "3a", 0, 0, 0.813], ["Rh", "9b", 0.166, 0.834, 0.3971], ["Rh", "9b", 0.1674, 0.8326, 0.8956]], "relaxed_in": "r²SCAN", "starting_structure": "a calculated one from the Alexandria database"}, "ground_state": {"method": "r²SCAN", "program": "dft", "energy_above_hull_meV_per_atom": 0, "magnetic_order": "none"}, "notes_on_the_results": {"notes": ["At Sr, Rh1, Rh2, Rh3 and Rh4, a coarser mesh of k-points may change the gradient by up to a quarter, or by 0.04 × 10²¹ V/m² where it is small."]}, "run_times": {"this_property": ["r²SCAN single point with electric field gradients (12 atoms, 864 k-points): 24 s on 16 vCPUs (AMD EPYC).", "r²SCAN single point with electric field gradients (12 atoms, 500 k-points): 58 s on 4 vCPUs (AMD EPYC).", "Together these used 10 vCPU-minutes."]}}